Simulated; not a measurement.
{"formula": "SrAgMgF6", "space_group": "P4_2nm", "property": "band gap", "method": {"name": "HSE06, without phonons or spin–orbit coupling", "program": "dft", "known_error": "We have no test on such magnets, and in our tests on 44 magnetic insulators of 3d metals HSE06 missed the measured gap by 0.7 eV on average."}, "notes": ["Whether the gap is direct is judged in the zone of the magnetic cell, which is twice as large as the crystal's primitive cell and folds its bands.", "The remaining notes are on the crystal's structure and ground state.", "r²SCAN can choose the wrong magnetic order, or give one to a crystal that really has none."], "structure": {"cell": {"a": 5.027, "c": 10.463}, "sites": [["Ag", "2a", 0, 0, 0], ["Sr", "2a", 0, 0, 0.3261], ["Mg", "2a", 0, 0, 0.6641], ["F", "4c", 0.1748, 0.1748, 0.8108], ["F", "4c", 0.204, 0.204, 0.5163], ["F", "4c", 0.2255, 0.2255, 0.154]], "relaxed_in": "r²SCAN", "starting_structure": "a calculated one from the Alexandria database"}, "values": {"band_gap_eV": 2.56, "gap_type": "direct", "least_direct_gap_eV": 2.56, "sizes_of_the_largest_moments_within_atomic_spheres_μB": {"Ag": 0.65, "F": 0.1}}, "ground_state": {"method": "r²SCAN", "program": "dft", "energy_above_hull_meV_per_atom": 119, "band_gap_eV": 0.77, "magnetic_order": "antiferromagnetic"}, "run_times": {"this_property": ["HSE06 single point with band energies (36 atoms, 12 k-points, bands at 5 k-points, spin-polarised): 2.0 min on 16 vCPUs (AMD EPYC)."]}}